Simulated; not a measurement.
{"formula": "C20H17NO", "space_group": "P-1", "property": "electric field gradients and quadrupole couplings", "method": {"name": "r²SCAN+rVV10", "program": "dft", "known_error": "In our tests on 74 crystals, 83 quadrupole couplings of various elements lay typically 10% from the measured ones, and within 25% four times in five, though small ones can be far off."}, "notes": ["The gradients are for atoms at rest. Vzz is the tensor's principal value of largest size. A coupling is the size of eQVzz/h, for the isotope's tabulated quadrupole moment Q (Stone, IAEA, INDC(NDS)-0833, 2021). A site's number counts its element's sites in the structure's order.", "Our tests had no ²H, and no ¹⁴N in a molecule. Where water or a CH₃, NH₃ or NH₄ group turns, a measured coupling is an average, and can be far smaller.", "The remaining notes are on the crystal's structure and ground state.", "In a crystal of molecules, the gap in r²SCAN+rVV10 was typically 35 to 45% narrower than by G₀W₀ in our tests."], "structure": {"cell": {"a": 7.635, "b": 10.1, "c": 11.23, "alpha": 115.61, "beta": 111.42, "gamma": 90.59}, "sites": [["C", "2i", 0.0509, 0.4271, 0.1219], ["C", "2i", 0.0648, 0.6421, 0.3857], ["C", "2i", 0.0966, 0.4732, 0.7088], ["C", "2i", 0.1005, 0.5827, 0.8401], ["C", "2i", 0.1809, 0.9081, 0.801], ["C", "2i", 0.2101, 0.5443, 0.2156], ["C", "2i", 0.2175, 0.6506, 0.3485], ["C", "2i", 0.2206, 0.0585, 0.6793], ["C", "2i", 0.2432, 0.0512, 0.8051], ["C", "2i", 0.2649, 0.481, 0.6731], ["C", "2i", 0.2831, 0.2028, 0.5593], ["C", "2i", 0.2865, 0.3421, 0.559], ["C", "2i", 0.2862, 0.0775, 0.4401], ["C", "2i", 0.2928, 0.1914, 0.6881], ["C", "2i", 0.2797, 0.9482, 0.19], ["C", "2i", 0.2952, 0.0867, 0.3221], ["C", "2i", 0.3073, 0.3531, 0.4451], ["C", "2i", 0.3123, 0.2276, 0.3286], ["C", "2i", 0.3334, 0.1823, 0.9358], ["C", "2i", 0.397, 0.3111, 0.9352], ["H", "2i", 0.045, 0.3447, 0.018], ["H", "2i", 0.0719, 0.7236, 0.49], ["H", "2i", 0.0573, 0.836, 0.7011], ["H", "2i", 0.1437, 0.9288, 0.8917], ["H", "2i", 0.1462, 0.9611, 0.5746], ["H", "2i", 0.1313, 0.9115, 0.1082], ["H", "2i", 0.2256, 0.6726, 0.9126], ["H", "2i", 0.2959, 0.8441, 0.8072], ["H", "2i", 0.2853, 0.9701, 0.4401], ["H", "2i", 0.3158, 0.4612, 0.4473], ["H", "2i", 0.3288, 0.5525, 0.1862], ["H", "2i", 0.3441, 0.7387, 0.4241], ["H", "2i", 0.3282, 0.2408, 0.2421], ["H", "2i", 0.3174, 0.8556, 0.2135], ["H", "2i", 0.3567, 0.1851, 0.0381], ["H", "2i", 0.3708, 0.9683, 0.1416], ["H", "2i", 0.467, 0.4142, 0.0361], ["O", "2i", 0.376, 0.5998, 0.7276], ["N", "2i", 0.3805, 0.3163, 0.8151]], "relaxed_in": "r²SCAN+rVV10", "starting_structure": "a measured one from the Crystallography Open Database"}, "values": {"sites": {"C1": {"Vzz_1e21_V_per_m2": 3.04, "asymmetry": 0.11}, "C2": {"Vzz_1e21_V_per_m2": 3.07, "asymmetry": 0.15}, "C3": {"Vzz_1e21_V_per_m2": 2.43, "asymmetry": 0.42}, "C4": {"Vzz_1e21_V_per_m2": 3.23, "asymmetry": 0.1}, "C5": {"Vzz_1e21_V_per_m2": 0.85, "asymmetry": 0.24}, "C6": {"Vzz_1e21_V_per_m2": 3.51, "asymmetry": 0.01}, "C7": {"Vzz_1e21_V_per_m2": 2.98, "asymmetry": 0.11}, "C8": {"Vzz_1e21_V_per_m2": 2.34, "asymmetry": 0.19}, "C9": {"Vzz_1e21_V_per_m2": 3.9, "asymmetry": 0.18}, "C10": {"Vzz_1e21_V_per_m2": 4.77, "asymmetry": 0.1}, "C11": {"Vzz_1e21_V_per_m2": 2.54, "asymmetry": 0.34}, "C12": {"Vzz_1e21_V_per_m2": 2.22, "asymmetry": 0.38}, "C13": {"Vzz_1e21_V_per_m2": 2.57, "asymmetry": 0.17}, "C14": {"Vzz_1e21_V_per_m2": 2.66, "asymmetry": 0.5}, "C15": {"Vzz_1e21_V_per_m2": 0.65, "asymmetry": 0.64}, "C16": {"Vzz_1e21_V_per_m2": 3.17, "asymmetry": 0.29}, "C17": {"Vzz_1e21_V_per_m2": 3.38, "asymmetry": 0.14}, "C18": {"Vzz_1e21_V_per_m2": 2.9, "asymmetry": 0.1}, "C19": {"Vzz_1e21_V_per_m2": 2.62, "asymmetry": 0.2}, "C20": {"Vzz_1e21_V_per_m2": 3.34, "asymmetry": 0.6}, "H1": {"Vzz_1e21_V_per_m2": 2.87, "asymmetry": 0.06, "isotope": "2H", "quadrupole_coupling_size_MHz": 0.199, "highest_NQR_line_MHz": 0.152}, "H2": {"Vzz_1e21_V_per_m2": 2.91, "asymmetry": 0.06, "isotope": "2H", "quadrupole_coupling_size_MHz": 0.201, "highest_NQR_line_MHz": 0.154}, "H3": {"Vzz_1e21_V_per_m2": 2.82, "asymmetry": 0.03, "isotope": "2H", "quadrupole_coupling_size_MHz": 0.195, "highest_NQR_line_MHz": 0.148}, "H4": {"Vzz_1e21_V_per_m2": 2.83, "asymmetry": 0.04, "isotope": "2H", "quadrupole_coupling_size_MHz": 0.196, "highest_NQR_line_MHz": 0.149}, "H5": {"Vzz_1e21_V_per_m2": 2.88, "asymmetry": 0.08, "isotope": "2H", "quadrupole_coupling_size_MHz": 0.199, "highest_NQR_line_MHz": 0.153}, "H6": {"Vzz_1e21_V_per_m2": 2.77, "asymmetry": 0.02, "isotope": "2H", "quadrupole_coupling_size_MHz": 0.191, "highest_NQR_line_MHz": 0.144}, "H7": {"Vzz_1e21_V_per_m2": 2.87, "asymmetry": 0.05, "isotope": "2H", "quadrupole_coupling_size_MHz": 0.199, "highest_NQR_line_MHz": 0.151}, "H8": {"Vzz_1e21_V_per_m2": 2.68, "asymmetry": 0.03, "isotope": "2H", "quadrupole_coupling_size_MHz": 0.185, "highest_NQR_line_MHz": 0.14}, "H9": {"Vzz_1e21_V_per_m2": 2.87, "asymmetry": 0.08, "isotope": "2H", "quadrupole_coupling_size_MHz": 0.198, "highest_NQR_line_MHz": 0.153}, "H10": {"Vzz_1e21_V_per_m2": 2.84, "asymmetry": 0.06, "isotope": "2H", "quadrupole_coupling_size_MHz": 0.196, "highest_NQR_line_MHz": 0.15}, "H11": {"Vzz_1e21_V_per_m2": 2.79, "asymmetry": 0.06, "isotope": "2H", "quadrupole_coupling_size_MHz": 0.193, "highest_NQR_line_MHz": 0.147}, "H12": {"Vzz_1e21_V_per_m2": 2.86, "asymmetry": 0.06, "isotope": "2H", "quadrupole_coupling_size_MHz": 0.198, "highest_NQR_line_MHz": 0.151}, "H13": {"Vzz_1e21_V_per_m2": 2.9, "asymmetry": 0.07, "isotope": "2H", "quadrupole_coupling_size_MHz": 0.2, "highest_NQR_line_MHz": 0.154}, "H14": {"Vzz_1e21_V_per_m2": 2.79, "asymmetry": 0.04, "isotope": "2H", "quadrupole_coupling_size_MHz": 0.192, "highest_NQR_line_MHz": 0.146}, "H15": {"Vzz_1e21_V_per_m2": 2.91, "asymmetry": 0.06, "isotope": "2H", "quadrupole_coupling_size_MHz": 0.201, "highest_NQR_line_MHz": 0.154}, "H16": {"Vzz_1e21_V_per_m2": 2.81, "asymmetry": 0.03, "isotope": "2H", "quadrupole_coupling_size_MHz": 0.194, "highest_NQR_line_MHz": 0.147}, "H17": {"Vzz_1e21_V_per_m2": 2.7, "asymmetry": 0.06, "isotope": "2H", "quadrupole_coupling_size_MHz": 0.186, "highest_NQR_line_MHz": 0.143}, "O": {"Vzz_1e21_V_per_m2": -17.7, "asymmetry": 0.21, "isotope": "17O", "quadrupole_coupling_size_MHz": 11.0, "highest_NQR_line_MHz": 3.26}, "N": {"Vzz_1e21_V_per_m2": -9.0, "asymmetry": 0.21, "Vzz_axis": "at 57° to its shortest bond (to C)", "isotope": "14N", "quadrupole_coupling_size_MHz": 4.45, "highest_NQR_line_MHz": 3.57}}}, "ground_state": {"method": "r²SCAN+rVV10", "program": "dft", "energy_above_hull_meV_per_atom": 167, "magnetic_order": "none"}, "notes_on_the_results": {"notes": ["By Löwdin's projections, N's p orbital along the axis of Vzz holds 1.59 electrons, and the two across it 1.16 each on average. These counts move charge from anions to cations, so they compare only between sites with like neighbours, and to about 0.03 electron. In our tests such counts followed large changes of a gradient, but not always those of about 10%.", "The remaining notes are on the crystal's structure and ground state.", "Its volume ends 9% smaller than in the measured structure from which it began. The calculation leaves out thermal and zero-point expansion."]}, "run_times": {"this_property": ["r²SCAN+rVV10 single point with electric field gradients (78 atoms, 64 k-points): 21 s on 16 vCPUs (AMD EPYC).", "r²SCAN+rVV10 single point (78 atoms, 64 k-points): 38 s on 16 vCPUs (AMD EPYC).", "Together these used 16 vCPU-minutes."]}}